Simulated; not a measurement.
{"formula": "La2Sn2O7", "space_group": "Fd-3m", "property": "barrier to an ion's migration", "of": {"ion": "O", "charge": -2, "mechanism": "vacancy", "path": "the easiest"}, "method": {"name": "r²SCAN in a supercell, on paths from nudged elastic bands in the learned potential PET-MAD", "program": "The DFT code, with UPET 0.3.1 and ASE 3.30 for the paths", "known_error": "For doubly charged ions in crystals without moments we have compared only four barriers with measurements, which plain r²SCAN missed by 0.1 to 0.3 eV, three of them too low."}, "notes": ["The barrier is the least energy, above the lowest form of one isolated vacancy, at which the hops that were found join into an endless path. The energy to make the vacancy, its binding to other defects, and zero-point motion are left out.", "The supercell has 88 atoms and repeats every 10.7 Å, with the crystal's lattice held. The vacancy is made by removing O²⁻, against a uniform background charge, so no polaron goes with it.", "Within one search, any second potential only recalculates the energies, with no atom moved, and its figures aren't given here.", "An element's sites are numbered in the order in which the structure lists them.", "Fixed settings of the search for hops, unless a run says otherwise: BFGS relaxes the defect's forms to 0.015 eV/Å or for 150 steps, whichever comes first. A band starts with 5 to 9 images between its ends, and has springs of 1 eV/Å² and the improved tangent. FIRE moves it to 0.3 eV/Å or for 25 steps, and then, with its top image climbing and looser limits for the others, to 0.04 eV/Å or for 80 steps. A band that passes a resting place is split there. A top image that hasn't settled is then moved on its own, by BFGS. A hop is given up if its ends relax to other places, if over 0.12 eV/Å is left on its top image, or if an atom jumps over 2.2 Å between images. In a larger cell BFGS relaxes each form and saddle to 0.01 eV/Å or for 110 steps, with a saddle kept from moving along its band. Any band still running 120 minutes into the search is stopped, and so is any relaxation at 180 minutes.", "Fixed settings of DFT's correction of a hop: it takes up to 10 quasi-Newton steps, which start from the potential's force constants and move no atom over 0.2 Å. They end once the next is predicted to change the energy by under 0.02 eV, or 0.06 after the last that is allowed, and that change is added. A saddle whose first forces reach 0.15 eV/Å (rms) is also tested by a step off it.", "The values leave out spin–orbit coupling.", "The remaining notes are on the crystal's structure and ground state.", "The gap in r²SCAN is typically 20 to 30% too narrow, by our tests."], "caution": "Some of these results are doubtful; see the notes after them.", "values": {"barrier_eV": 0.74, "path_crosses_the_crystal": "in all three directions", "hops_calculated_in_DFT": [{"between": "O2 and O2", "length_Å": 2.77, "saddle_above_the_lowest_form_eV": 0.74}], "neighbours_of_the_moving_ion": {"at_the_limiting_saddle": "1 Sn at 1.95 Å and 1 La at 2.27 Å", "nearest_other_atom_there": "O at 2.79 Å", "nearest_Sn_there_had_they_not_moved": "1.76 Å", "nearest_Sn_when_it_is_on_its_lattice_site": "2 at 2.08 Å"}, "by_the_learned_potential_alone": {"barrier_without_size_correction_eV": null, "energies_along_the_limiting_hop_without_size_correction_eV": [0.0, 0.4, 0.73, 1.09, 0.7, 0.48, 0.02], "limiting_hop_bows_by_Å": 0.2}}, "structure": {"origin_choice": 2, "cell": {"a": 10.728}, "sites": [["La", "16c", 0, 0, 0], ["Sn", "16d", 0.5, 0.5, 0.5], ["O", "8a", 0.125, 0.125, 0.125], ["O", "48f", 0.4201, 0.125, 0.125]], "relaxed_in": "r²SCAN", "starting_structure": "a calculated one from the Materials Project"}, "ground_state": {"method": "r²SCAN", "program": "dft", "energy_above_hull_meV_per_atom": 0, "magnetic_order": "none"}, "notes_on_the_results": {"notes": ["The potential's own values and the neighbours at the saddle come from structures that the learned potential PET-MAD relaxed and DFT didn't. The potential was trained on r²SCAN, and has no notion of charge.", "As the potential relaxes it in this supercell, without DFT, the vacancy is lowest at O2. It is 1.09 eV higher at O1.", "For the saddle, DFT's energy is that of a structure which the potential relaxed and DFT didn't, since DFT's forces on it were already small.", "The barrier isn't corrected for the strain between the defect and its periodic copies, which is often worth 0.1 eV. The potential's correction, from a cell of 176 atoms (15.2 Å), wasn't applied, since the potential is too far from r²SCAN here. By a sum over point charges, the charge's interaction with its copies makes the barrier too high by about 0.4 eV divided by the static permittivity, which wasn't calculated.", "On the potential's vacancy and saddle, r²SCAN found forces of 0.71 eV/Å (rms). Relaxing the vacancy in r²SCAN moved atoms by up to 0.43 Å. That took 6 steps for the vacancy.", "The potential's own barrier has no value, since the top of a hop that may decide the barrier changes from 1.09 to 0.50 eV between supercells of 88 and 176 atoms. Taken as they stand, its energies give 1.09 eV in this supercell.", "The search follows a limited number of forms and hops, and can miss a lower path. Of 4 candidate hops, 3 were followed to a saddle."]}, "run_times": {"this_property": ["The learned potential PET-MAD, relaxations and nudged elastic bands for a vacancy's hops (87 atoms, at least 3 paths, minima and saddles relaxed again with 175 atoms): 3.0 min on 16 vCPUs (AMD EPYC).", "The learned potential PET-MAD, finite-difference Hessian to precondition DFT's steps, 2 runs (87 atoms): 79 to 88 s each on 4 vCPUs (AMD EPYC).", "r²SCAN single point, 8 runs (87 atoms, 1 k-point, charged cell): 31 to 53 s each on 4 vCPUs (AMD EPYC), summing to 5.2 min.", "Together these used 79 vCPU-minutes."]}}